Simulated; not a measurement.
{"material": "amorphous SiO₂/largely crystalline HfO₂ with an oxide layer of 50% Gd and 50% Nb", "family": "dipole layers between amorphous silica and largely crystalline hafnia", "design": {"dopant": "Nb", "codopant": "Gd", "share": 50}, "added_cations_1e14_per_cm2": {"Gd": 3.63, "Nb": 3.63}, "method": "Learned potentials made this structure. NEP89 quenched the two films, and PET-MAD relaxed them, and then, with every mass set to 25 u, melted the middle of the stack at 5000 K, held it at 3200 K for 4.5 ps, cooled it to 1400 K in 9 ps and then to 100 K, and relaxed it. r²SCAN in VASP at 420 eV (PAW, Γ point, dipole correction) then relaxed it for up to 12 steps, towards 0.12 eV/Å. Atoms tagged 0 stayed where the potentials put them, and those tagged 2 moved as one body. A threshold shift is the vacuum step of a blank, which is the same stack with a layer of HfO₂, less this stack's. The learned potential is poor for open 4f shells, so it melted Y in place of Gd, and only the DFT relaxation tells the two apart. There Gd is trivalent, with its 4f electrons held in the core, so their levels are left out of the gap. Our DFT code has no PAW file of Eu, Gd or Yb with 4f in the core, so VASP calculated these cells. The undoped ones are our DFT code's.", "check_against_measurements": "This method missed its check: for six elements, differences between mean shifts were 0.32 V off, where 0.25 was allowed and predicting no change gives 0.44. That supports a large change's direction, and not its size. The other quantities are unchecked. Measured with Gd alone, in other stacks: about −0.35 V from a cap of unknown dose, though +0.11 V without the gate's silicon overlayer (Caraveo-Frescas et al., Applied Physics Letters, 2012). No measured shift was compared for Nb.", "limits": "There is no silicon channel, gate metal or fixed charge, and the layer was put at the interface by hand. The potentials have no explicit long-range electrostatics. PET-MAD's energies favour large dipoles more than r²SCAN's do, so it probably exaggerates differences between layers. The slab's free faces can set its gap. The melt's height is fixed by an assumed volume for each oxide, which the added thickness mostly repeats.", "note": "This is one small glass. Its step scatters from glass to glass by 0.6 to 1.2 V, depending on the layer, so only the mean of many is a prediction. A state's shares are of its weight inside VASP's PAW spheres, and another division would give other shares.", "zero_of_the_shifts": "The blank only adds HfO₂ to HfO₂, which should shift nothing, yet its vacuum step lies 0.26 ± 0.05 V from that of the stack with no layer, for an unknown cause. So the zero of these shifts is unsure by about that much, and those from the blank were mostly more negative than the measured ones. This layer's mean shift is negative from the blank and positive from the stack with no layer, so the calculation doesn't show which way it moves a threshold.", "threshold_shift_of_all_cells_V": {"mean": -0.213, "standard_error": 0.074, "cells": 127, "mean_from_the_stack_with_no_layer": 0.05}, "r2SCAN": {"vacuum_step_hafnia_less_silica_eV": -0.576, "slab_gap_eV": 2.926, "highest_filled_state_shares": {"Si": 0.0, "O": 0.94, "Hf": 0.06, "Nb": 0.0, "Gd": 0.0}, "lowest_empty_state_shares": {"Si": 0.0, "O": 0.17, "Hf": 0.09, "Nb": 0.74, "Gd": 0.0}, "threshold_shift_V": -1.516, "largest_force_left_eV_per_angstrom": 0.139, "dopants": {"Gd": {"effective_coordination_number": 5.65, "oxygen_bond_angstrom": 2.314, "share_of_its_oxygens_on_Si": 0.63, "share_of_its_oxygens_on_Hf": 0.47}, "Nb": {"effective_coordination_number": 5.35, "oxygen_bond_angstrom": 1.967, "share_of_its_oxygens_on_Si": 0.09, "share_of_its_oxygens_on_Hf": 0.86}}, "Si_O_Si_bridges": 41, "oxygens_on_one_Si": 14, "O_O_bonds": 0}, "structure_from_the_learned_potentials": {"cell_angstrom": [10.5, 10.5, 29.0], "elements": "Si O Si Si Si O O O O Si O O Si O O O O O Si O O Si O O Si Si O Si O Si O O O O Si O O Si O Si O O O Si Si O Si Si Si O Si O O O Si O O O O O O O O Si O O O O O Si O O O Hf Hf Hf Hf Hf Hf O Hf O Hf O O O O O Hf Hf O O O O Hf O O O Hf O O O O O Hf O O O O Hf Hf Hf Hf O O O O O O O O Hf O Hf O O O Hf O O O O Hf O O O O Hf O Hf O O Hf O Nb Gd O O O O O Nb O O O O Nb O Gd Gd O Gd O O O Nb O O", "tags": "111101100011101111100011001001100010010001111001001111000110010000110111121221211111212122211222211112121211212212112211112112211122112222221222111111111111111111111111", "positions_angstrom": [[9.354, 8.539, 11.737], [0.803, 9.378, 14.148], [5.771, 6.557, 10.892], [2.13, 6.951, 9.213], [8.864, 7.868, 6.202], [10.325, 1.946, 11.948], [1.144, 5.703, 9.541], [5.533, 2.681, 6.54], [7.373, 4.471, 5.9], [2.384, 2.802, 8.755], [2.822, 9.289, 12.447], [9.448, 4.161, 10.187], [4.713, 2.211, 14.227], [10.433, 10.126, 8.431], [3.994, 9.712, 10.048], [8.867, 1.225, 9.688], [8.94, 8.089, 10.241], [3.346, 1.742, 9.542], [7.864, 7.431, 9.231], [9.747, 3.645, 5.251], [7.304, 3.575, 8.344], [9.928, 2.061, 5.631], [6.675, 6.026, 12.13], [0.381, 8.105, 11.977], [4.35, 5.27, 8.66], [6.373, 3.944, 7.05], [2.384, 7.73, 10.575], [0.784, 9.171, 7.418], [3.167, 4.187, 8.54], [7.999, 5.352, 16.437], [0.986, 4.512, 11.94], [6.188, 0.344, 5.521], [8.029, 0.079, 7.366], [1.421, 7.861, 8.104], [0.585, 4.417, 10.416], [2.064, 2.247, 7.292], [4.922, 0.519, 7.874], [6.167, 0.904, 11.915], [10.311, 8.581, 6.281], [8.949, 4.845, 6.032], [3.718, 6.763, 8.739], [2.178, 7.134, 13.775], [8.52, 8.108, 13.047], [8.544, 4.503, 8.887], [4.511, 0.623, 9.436], [1.906, 10.106, 6.735], [2.13, 1.106, 6.159], [9.096, 1.221, 11.304], [5.07, 1.144, 6.373], [5.334, 5.141, 7.391], [3.559, 8.642, 11.16], [4.729, 7.598, 11.696], [5.802, 1.0, 10.331], [7.836, 5.842, 9.371], [7.746, 10.481, 5.761], [3.649, 1.097, 5.575], [9.071, 6.394, 5.527], [5.141, 5.26, 10.109], [5.036, 1.795, 12.676], [9.815, 1.931, 7.26], [0.899, 1.515, 5.16], [6.312, 9.957, 12.552], [9.45, 4.824, 7.589], [9.256, 0.728, 8.199], [8.181, 7.773, 7.687], [7.981, 8.925, 5.321], [3.157, 2.549, 14.524], [7.633, 1.786, 11.993], [8.751, 1.072, 5.043], [1.535, 8.458, 13.064], [6.39, 7.697, 9.856], [1.114, 3.078, 9.65], [1.839, 6.402, 20.205], [6.895, 9.349, 23.527], [5.307, 5.041, 15.74], [8.645, 6.765, 22.428], [5.142, 1.513, 22.426], [2.636, 3.374, 16.671], [5.142, 6.762, 22.43], [8.638, 1.384, 20.316], [6.99, 0.323, 19.762], [3.348, 2.592, 18.921], [9.007, 8.296, 17.675], [8.778, 3.998, 16.716], [1.641, 0.144, 23.897], [3.35, 8.988, 19.473], [10.398, 5.356, 21.949], [1.114, 3.884, 20.13], [10.394, 9.352, 23.528], [1.642, 6.763, 22.433], [10.39, 0.106, 21.944], [1.402, 1.228, 20.153], [9.134, 4.132, 19.402], [3.391, 0.101, 21.942], [10.394, 4.099, 23.53], [6.894, 2.626, 22.138], [1.641, 2.95, 23.954], [3.064, 9.095, 15.55], [10.217, 2.397, 19.619], [3.913, 7.249, 17.622], [2.531, 4.896, 18.089], [8.645, 8.2, 23.955], [8.25, 1.228, 15.632], [5.142, 0.142, 23.899], [6.818, 5.798, 19.608], [10.394, 7.882, 22.138], [1.467, 9.606, 18.041], [5.008, 6.944, 15.046], [8.641, 0.142, 23.903], [2.948, 4.531, 19.943], [8.644, 1.514, 22.428], [3.394, 9.349, 23.526], [2.058, 7.659, 18.506], [1.643, 8.203, 23.957], [10.448, 7.399, 18.78], [5.37, 1.13, 15.228], [6.895, 0.099, 21.942], [3.392, 7.875, 22.141], [5.181, 6.71, 20.196], [5.361, 4.216, 19.727], [4.761, 3.333, 16.891], [6.633, 0.229, 16.449], [10.393, 2.634, 22.135], [1.412, 10.186, 16.042], [7.298, 5.415, 14.953], [6.894, 7.876, 22.139], [8.64, 5.392, 23.9], [10.314, 5.629, 19.889], [8.554, 6.546, 20.339], [9.202, 10.174, 11.852], [5.143, 2.95, 23.952], [3.39, 5.349, 21.946], [2.729, 0.417, 18.977], [7.907, 9.923, 18.186], [6.891, 5.35, 21.944], [3.392, 2.626, 22.139], [5.141, 5.391, 23.902], [3.392, 4.098, 23.53], [8.645, 2.95, 23.956], [1.64, 1.515, 22.424], [2.464, 1.219, 17.033], [5.144, 8.201, 23.953], [6.894, 4.098, 23.528], [1.643, 5.393, 23.909], [5.179, 8.353, 18.738], [0.978, 2.994, 13.463], [10.254, 1.935, 17.719], [6.763, 1.731, 18.08], [5.625, 3.628, 14.287], [3.314, 5.111, 15.605], [0.904, 3.554, 15.746], [9.676, 2.514, 15.961], [5.24, 1.389, 20.127], [5.172, 9.963, 17.699], [7.242, 9.185, 15.361], [6.914, 7.472, 18.386], [3.02, 7.211, 15.492], [5.906, 9.23, 20.177], [6.391, 8.024, 13.599], [7.55, 4.098, 13.15], [1.541, 7.16, 16.604], [9.145, 10.013, 14.4], [8.861, 6.65, 16.635], [0.321, 1.156, 14.992], [9.988, 9.362, 16.35], [5.272, 2.729, 18.661], [9.303, 3.378, 14.138], [6.653, 5.17, 17.421]]}, "structure_after_r2SCAN": {"cell_angstrom": [10.5, 10.5, 29.0], "elements": "Si O Si Si Si O O O O Si O O Si O O O O O Si O O Si O O Si Si O Si O Si O O O O Si O O Si O Si O O O Si Si O Si Si Si O Si O O O Si O O O O O O O O Si O O O O O Si O O O Hf Hf Hf Hf Hf Hf O Hf O Hf O O O O O Hf Hf O O O O Hf O O O Hf O O O O O Hf O O O O Hf Hf Hf Hf O O O O O O O O Hf O Hf O O O Hf O O O O Hf O O O O Hf O Hf O O Hf O Nb Gd O O O O O Nb O O O O Nb O Gd Gd O Gd O O O Nb O O", "tags": "111101100011101111100011001001100010010001111001001111000110010000110111121221211111212122211222211112121211212212112211112112211122112222221222111111111111111111111111", "positions_angstrom": [[9.163, 8.723, 11.724], [0.561, 9.896, 13.978], [5.632, 6.713, 10.856], [2.114, 6.928, 9.191], [8.864, 7.868, 6.202], [10.149, 2.07, 11.961], [1.108, 5.679, 9.38], [5.533, 2.681, 6.54], [7.373, 4.471, 5.9], [2.384, 2.802, 8.755], [2.647, 9.526, 12.289], [9.429, 4.186, 10.148], [4.391, 2.513, 14.072], [10.433, 10.126, 8.431], [3.781, 9.673, 9.879], [8.816, 1.339, 9.617], [8.753, 8.16, 10.267], [3.345, 1.755, 9.543], [7.77, 7.459, 9.21], [9.747, 3.645, 5.251], [7.304, 3.575, 8.344], [9.928, 2.061, 5.631], [6.569, 6.281, 12.1], [0.23, 8.433, 11.872], [4.35, 5.27, 8.66], [6.373, 3.944, 7.05], [2.286, 7.645, 10.604], [0.784, 9.171, 7.418], [3.167, 4.187, 8.54], [7.487, 5.774, 16.371], [0.96, 4.704, 11.827], [6.188, 0.344, 5.521], [8.029, 0.079, 7.366], [1.421, 7.861, 8.104], [0.559, 4.454, 10.328], [2.064, 2.247, 7.292], [4.922, 0.519, 7.874], [6.068, 1.07, 11.962], [10.311, 8.581, 6.281], [8.949, 4.845, 6.032], [3.718, 6.763, 8.739], [1.868, 7.555, 13.781], [8.385, 8.328, 13.08], [8.519, 4.536, 8.875], [4.438, 0.573, 9.414], [1.906, 10.106, 6.735], [2.13, 1.106, 6.159], [8.943, 1.393, 11.232], [5.07, 1.144, 6.373], [5.334, 5.141, 7.391], [3.369, 8.71, 11.1], [4.626, 7.79, 11.656], [5.688, 0.824, 10.404], [7.789, 5.868, 9.362], [7.746, 10.481, 5.761], [3.649, 1.097, 5.575], [9.071, 6.394, 5.527], [5.098, 5.316, 10.144], [4.971, 2.107, 12.573], [9.815, 1.931, 7.26], [0.899, 1.515, 5.16], [6.305, 10.271, 12.857], [9.45, 4.824, 7.589], [9.256, 0.728, 8.199], [8.181, 7.773, 7.687], [7.981, 8.925, 5.321], [2.82, 2.752, 14.208], [7.489, 1.992, 11.877], [8.751, 1.072, 5.043], [1.307, 8.866, 13.003], [6.256, 7.738, 9.724], [1.108, 3.076, 9.648], [1.291, 7.036, 20.112], [6.344, 9.99, 23.423], [4.831, 5.395, 15.626], [8.094, 7.406, 22.324], [4.592, 2.154, 22.321], [2.139, 3.931, 16.757], [4.592, 7.404, 22.325], [8.084, 2.054, 20.227], [6.513, 0.883, 19.668], [2.823, 3.214, 18.869], [8.457, 8.845, 17.395], [8.242, 4.4, 16.599], [1.091, 0.785, 23.792], [2.823, 9.624, 19.379], [9.847, 5.998, 21.844], [0.588, 4.528, 20.085], [9.843, 9.993, 23.423], [1.092, 7.404, 22.328], [9.839, 0.747, 21.839], [0.87, 1.885, 20.1], [8.601, 4.774, 19.297], [2.841, 0.742, 21.837], [9.843, 4.741, 23.425], [6.344, 3.268, 22.033], [1.09, 3.591, 23.849], [2.746, 9.613, 15.49], [9.698, 3.057, 19.586], [3.338, 7.767, 17.622], [1.939, 5.464, 18.039], [8.094, 8.842, 23.85], [7.862, 1.672, 15.525], [4.592, 0.783, 23.794], [6.305, 6.383, 19.545], [9.844, 8.523, 22.033], [0.94, 10.234, 17.98], [4.63, 7.341, 15.081], [8.091, 0.784, 23.798], [2.42, 5.139, 19.89], [8.094, 2.155, 22.323], [2.843, 9.991, 23.422], [1.476, 8.303, 18.446], [1.092, 8.844, 23.852], [9.892, 8.001, 18.627], [5.044, 1.492, 15.13], [6.345, 0.741, 21.838], [2.842, 8.517, 22.036], [4.654, 7.286, 20.134], [4.864, 4.812, 19.651], [4.222, 3.75, 16.772], [6.293, 0.687, 16.399], [9.842, 3.275, 22.03], [1.05, 10.656, 15.951], [6.836, 5.843, 14.854], [6.344, 8.517, 22.034], [8.09, 6.033, 23.795], [9.769, 6.28, 19.782], [8.021, 7.17, 20.256], [8.916, 10.341, 11.735], [4.593, 3.591, 23.848], [2.839, 5.99, 21.842], [2.169, 1.036, 18.928], [7.51, 10.465, 18.153], [6.34, 5.991, 21.84], [2.842, 3.268, 22.034], [4.591, 6.032, 23.797], [2.841, 4.739, 23.425], [8.094, 3.592, 23.851], [1.09, 2.156, 22.32], [2.036, 1.749, 16.978], [4.593, 8.842, 23.848], [6.343, 4.739, 23.423], [1.092, 6.034, 23.804], [4.647, 8.909, 18.683], [0.759, 3.286, 13.421], [9.896, 2.587, 17.709], [6.282, 2.238, 17.966], [5.185, 3.992, 14.203], [2.856, 5.531, 15.574], [0.533, 4.01, 15.631], [9.299, 2.994, 15.882], [4.734, 1.95, 20.028], [4.791, 10.467, 17.577], [7.051, 9.493, 15.569], [6.362, 7.971, 18.267], [2.642, 7.715, 15.545], [5.437, 9.811, 20.101], [6.249, 8.178, 13.72], [7.144, 4.32, 13.077], [1.04, 7.817, 16.532], [8.801, 10.475, 14.24], [8.377, 7.037, 16.619], [-0.062, 1.57, 14.971], [9.644, 9.81, 16.185], [4.805, 3.291, 18.582], [8.972, 3.792, 14.031], [6.121, 5.591, 17.326]]}, "run_times": ["melt and quench of 2 cells with the learned potential PET-MAD, 64 runs (168 atoms): 2,176 to 6,065 s each on 4 vCPUs (AMD EPYC, Intel Xeon).", "r²SCAN relaxation in VASP, 128 runs (168 atoms): 936 to 8,833 s each on 16 vCPUs (AMD EPYC, Intel Xeon).", "HSE06 single point in VASP, 4 runs (168 atoms): 1,689 to 2,091 s each on 16 vCPUs (AMD EPYC)."]}